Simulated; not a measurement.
{"formula": "C6H7NS", "space_group": "P-1", "property": "refractive index and optical absorption", "method": {"name": "r²SCAN+rVV10 by independent particles, moved to HSE06's gap, without excitons, local fields, phonons or spin–orbit coupling", "program": "dft", "known_error": "In our tests on three crystals of molecules or rare-gas atoms the refractive index was 6 to 9% too high, partly because their relaxed cells are denser than the measured ones."}, "notes": ["Local fields, which are strong in a molecule or a molecular ion, would lower the index most along its bonds, and can halve the birefringence.", "The onsets rest on HSE06's gap, which is too narrow in such crystals, and leave out excitons, which lower a real edge and so take back much of that error, or reverse it. In our two tests, that gap lay 0.3 and 0.4 eV above the measured edge of absorption.", "Coordinates of k are in the reciprocal axes of the conventional cell.", "The remaining notes are on the crystal's structure and ground state.", "In a crystal of molecules, the gap in r²SCAN+rVV10 was typically 35 to 45% narrower than by G₀W₀ in our tests."], "values": {"refractive_index_at_long_wavelengths": 1.92, "electronic_permittivity": 3.7, "refractive_index_at_589_nm": 2.04, "refractive_index_at_589_nm_by_polarisation": {"at 30° from b": 1.75, "at 24° from a": 2.06, "at 35° from c": 2.27}, "birefringence_at_long_wavelengths": 0.405, "birefringence_at_589_nm": 0.522, "abbe_number": 9.2, "onset_of_direct_absorption_at_1_per_μm_eV": 3.33, "onset_above_band_gap_eV": 0.08, "onset_of_direct_absorption_at_10_per_μm_eV": 3.43, "direct_absorption_at_589_nm_per_μm": 0, "efficiency_of_an_ideal_solar_cell_0.5_μm_thick_by_direct_absorption_percent": 2.1}, "structure": {"cell": {"a": 7.473, "b": 8.832, "c": 9.074, "alpha": 87.68, "beta": 81.03, "gamma": 89.68}, "sites": [["C", "2i", 0.0532, 0.0073, 0.2941], ["C", "2i", 0.0769, 0.8117, 0.0656], ["C", "2i", 0.0902, 0.1407, 0.8695], ["C", "2i", 0.111, 0.0376, 0.7519], ["C", "2i", 0.1852, 0.5809, 0.3859], ["C", "2i", 0.208, 0.6055, 0.5294], ["C", "2i", 0.2172, 0.9563, 0.2261], ["C", "2i", 0.2341, 0.4412, 0.3182], ["C", "2i", 0.2918, 0.5244, 0.7691], ["C", "2i", 0.3057, 0.3312, 0.4117], ["C", "2i", 0.3243, 0.3607, 0.5552], ["C", "2i", 0.4061, 0.8041, 0.0426], ["H", "2i", 0.0508, 0.0839, 0.3845], ["H", "2i", 0.0945, 0.7345, 0.975], ["H", "2i", 0.126, 0.67, 0.3239], ["H", "2i", 0.1607, 0.5041, 0.8389], ["H", "2i", 0.1771, 0.7125, 0.5822], ["H", "2i", 0.2064, 0.1818, 0.9137], ["H", "2i", 0.3447, 0.9865, 0.2602], ["H", "2i", 0.3325, 0.6418, 0.776], ["H", "2i", 0.3488, 0.2217, 0.3701], ["H", "2i", 0.3774, 0.2766, 0.6273], ["H", "2i", 0.3942, 0.45, 0.8056], ["H", "2i", 0.4044, 0.6804, 0.0491], ["H", "2i", 0.4324, 0.8438, 0.9257], ["H", "2i", 0.5089, 0.8477, 0.1026], ["N", "2i", 0.2297, 0.8604, 0.1121], ["N", "2i", 0.2773, 0.4965, 0.6137], ["S", "2i", 0.2105, 0.4098, 0.1388], ["S", "2i", 0.3165, 0.973, 0.6701]], "relaxed_in": "r²SCAN+rVV10", "starting_structure": "a measured one from the Crystallography Open Database"}, "ground_state": {"method": "r²SCAN+rVV10", "program": "dft", "energy_above_hull_meV_per_atom": 179, "magnetic_order": "none"}, "notes_on_the_results": {"notes": ["Every transition is moved up by 0.79 eV, which makes the least direct gap 3.31 eV, as in HSE06. The band gap in HSE06 is 3.25 eV, and without phonons nothing is absorbed between the two.", "The transition across r²SCAN+rVV10's least direct gap, at the zone-boundary point k = (0.5, 0, 0), is forbidden or nearly so: its Kane energy 2|p|²/m is under 0.01 eV. The first transition at that point whose mean Kane energy is 1 eV or more lies 0.47 eV higher.", "The polarisations' onsets lie close together: their spread, from where one reaches 1 per μm to where all do, is 0.08 eV.", "Up to 10 eV, the mean ε₂, smoothed by 0.1 eV, has peaks of 9.1 at 3.9 eV, 3.2 at 6.5 eV and 2.5 at 7.3 eV.", "The remaining notes are on the crystal's structure and ground state.", "Its volume ends 7% smaller than in the measured structure from which it began. The calculation leaves out thermal and zero-point expansion.", "Another structure of this formula, in space group P2_1/c, made of separate C₆H₇NS molecules whose atoms are bonded differently, lies 42 meV per atom below the crystal."]}, "run_times": {"this_property": ["HSE06 single point with band energies (60 atoms, 3×3×3 k-mesh, bands at 8 k-points): 48 s on 32 vCPUs (Intel Xeon).", "r²SCAN+rVV10 single point with independent-particle optics (60 atoms, 36 k-points, 228 bands, k·p interpolation between the k-points): 84 s on 16 vCPUs (Intel Xeon).", "r²SCAN+rVV10 single point with independent-particle optics (60 atoms, 36 k-points, 1 k-point for the optics, 84 empty bands): 57 s on 16 vCPUs (Intel Xeon).", "Together these used 63 vCPU-minutes."]}}